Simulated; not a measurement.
{"series": "surface segregation, as the face changes (dopant: Si; crystal: diamond; cover: H)", "what_changes": "the face", "about": "These values are gathered from the members' own records, and the series may have further members that aren't given here. A pair of members is compared in the methods that have both. The methods disagree on it if two put it in opposite orders, each by more than any stated margin, and it's otherwise too close to tell if one is within that margin. Signs are counted likewise. A percentage is null where the mean size is within the margin. Agreement between methods doesn't show that they're right.", "quantities": [{"quantity": "the segregation energy from a deep layer to the lowest site in the outermost layer of the atoms that it replaces, with any cover left in place, in eV", "methods_and_checks": ["Plane-wave PAW DFT on slabs in the DFT code, with no zero-point terms. The structures were relaxed with r²SCAN+rVV10, and any other method is a single point on those. This sort of step missed our check against measurements. Against 6 measured segregation enthalpies on Si(001) and Ge(001), r²SCAN+rVV10 was off by 0.29 eV on average (53% of their mean size), and too low in 4. On the same structures the error was 0.30 eV (53%) in HSE06-D3(BJ), 0.26 eV (47%) in rev-vdW-DF2, 0.28 eV (51%) in RPBE. Of 9 differences over 0.3 eV between those cases, r²SCAN+rVV10 had the right sign in 8, and was off by 0.39 eV (72%) on average. The references are all one laboratory's, from growth that may not have reached equilibrium, and no compound was checked. RPBE has no dispersion term, so can put a state that dispersion binds, as it does a large adsorbed molecule, far too high. The methods' agreement is therefore also counted without it. "], "members": [{"member": "(001)-2×1", "r²SCAN+rVV10": -3.16, "HSE06-D3(BJ)": -2.94, "rev-vdW-DF2": -3.14, "RPBE": -3.07, "ωB97M-V": -3.14}, {"member": "(110)", "r²SCAN+rVV10": -2.03, "HSE06-D3(BJ)": -1.87, "rev-vdW-DF2": -2.02, "RPBE": -1.98, "ωB97M-V": -2.0}, {"member": "(111)", "r²SCAN+rVV10": -1.65, "HSE06-D3(BJ)": -1.52, "rev-vdW-DF2": -1.65, "RPBE": -1.57, "ωB97M-V": -1.66}], "agreement": {"margin": 0.03, "all methods but RPBE": {"on_each_member's_sign": {"agree": 3, "disagree": 0}, "on_each_pair's_order": {"agree": 3, "disagree": 0}}, "all methods": {"on_each_member's_sign": {"agree": 3, "disagree": 0}, "on_each_pair's_order": {"agree": 3, "disagree": 0}}, "HSE06-D3(BJ) against r²SCAN+rVV10": {"on_each_member's_sign": {"agree": 3, "disagree": 0}, "on_each_pair's_order": {"agree": 3, "disagree": 0}, "mean_difference": 0.17, "mean_absolute_difference_as_percent_of_the_mean_size": 7.5, "mean_absolute_difference_in_changes_between_members_as_percent_of_their_mean_size": 6.0}, "rev-vdW-DF2 against r²SCAN+rVV10": {"on_each_member's_sign": {"agree": 3, "disagree": 0}, "on_each_pair's_order": {"agree": 3, "disagree": 0}, "mean_difference": 0.01, "mean_absolute_difference_as_percent_of_the_mean_size": 0.4, "mean_absolute_difference_in_changes_between_members_as_percent_of_their_mean_size": 1.3}, "ωB97M-V against r²SCAN+rVV10": {"on_each_member's_sign": {"agree": 3, "disagree": 0}, "on_each_pair's_order": {"agree": 3, "disagree": 0}, "mean_difference": 0.0133, "mean_absolute_difference_as_percent_of_the_mean_size": 0.9, "mean_absolute_difference_in_changes_between_members_as_percent_of_their_mean_size": 2.6}, "RPBE against r²SCAN+rVV10": {"on_each_member's_sign": {"agree": 3, "disagree": 0}, "on_each_pair's_order": {"agree": 3, "disagree": 0}, "mean_difference": 0.0733, "mean_absolute_difference_as_percent_of_the_mean_size": 3.2, "mean_absolute_difference_in_changes_between_members_as_percent_of_their_mean_size": 2.6}}}, {"quantity": "the segregation energy from a deep layer to the lowest site in the second outermost layer of the atoms that it replaces, with any cover left in place, in eV", "methods_and_checks": ["Plane-wave PAW DFT on slabs in the DFT code, with no zero-point terms. The structures were relaxed with r²SCAN+rVV10, and any other method is a single point on those. This sort of step missed our check against measurements. Against 6 measured segregation enthalpies on Si(001) and Ge(001), r²SCAN+rVV10 was off by 0.29 eV on average (53% of their mean size), and too low in 4. On the same structures the error was 0.30 eV (53%) in HSE06-D3(BJ), 0.26 eV (47%) in rev-vdW-DF2, 0.28 eV (51%) in RPBE. Of 9 differences over 0.3 eV between those cases, r²SCAN+rVV10 had the right sign in 8, and was off by 0.39 eV (72%) on average. The references are all one laboratory's, from growth that may not have reached equilibrium, and no compound was checked. RPBE has no dispersion term, so can put a state that dispersion binds, as it does a large adsorbed molecule, far too high. The methods' agreement is therefore also counted without it. "], "members": [{"member": "(001)-2×1", "r²SCAN+rVV10": -2.08, "HSE06-D3(BJ)": -1.94, "rev-vdW-DF2": -2.0, "RPBE": -1.93, "ωB97M-V": -2.06}, {"member": "(110)", "r²SCAN+rVV10": -0.81, "HSE06-D3(BJ)": -0.76, "rev-vdW-DF2": -0.77, "RPBE": -0.78, "ωB97M-V": -0.8}, {"member": "(111)", "r²SCAN+rVV10": -1.35, "HSE06-D3(BJ)": -1.25, "rev-vdW-DF2": -1.26, "RPBE": -1.23, "ωB97M-V": -1.35}], "agreement": {"margin": 0.03, "all methods but RPBE": {"on_each_member's_sign": {"agree": 3, "disagree": 0}, "on_each_pair's_order": {"agree": 3, "disagree": 0}}, "all methods": {"on_each_member's_sign": {"agree": 3, "disagree": 0}, "on_each_pair's_order": {"agree": 3, "disagree": 0}}, "HSE06-D3(BJ) against r²SCAN+rVV10": {"on_each_member's_sign": {"agree": 3, "disagree": 0}, "on_each_pair's_order": {"agree": 3, "disagree": 0}, "mean_difference": 0.0967, "mean_absolute_difference_as_percent_of_the_mean_size": 6.8, "mean_absolute_difference_in_changes_between_members_as_percent_of_their_mean_size": 7.1}, "rev-vdW-DF2 against r²SCAN+rVV10": {"on_each_member's_sign": {"agree": 3, "disagree": 0}, "on_each_pair's_order": {"agree": 3, "disagree": 0}, "mean_difference": 0.07, "mean_absolute_difference_as_percent_of_the_mean_size": 5.0, "mean_absolute_difference_in_changes_between_members_as_percent_of_their_mean_size": 3.9}, "ωB97M-V against r²SCAN+rVV10": {"on_each_member's_sign": {"agree": 3, "disagree": 0}, "on_each_pair's_order": {"agree": 3, "disagree": 0}, "mean_difference": 0.01, "mean_absolute_difference_as_percent_of_the_mean_size": 0.7, "mean_absolute_difference_in_changes_between_members_as_percent_of_their_mean_size": 1.6}, "RPBE against r²SCAN+rVV10": {"on_each_member's_sign": {"agree": 3, "disagree": 0}, "on_each_pair's_order": {"agree": 3, "disagree": 0}, "mean_difference": 0.1, "mean_absolute_difference_as_percent_of_the_mean_size": 7.1, "mean_absolute_difference_in_changes_between_members_as_percent_of_their_mean_size": 9.4}}}]}